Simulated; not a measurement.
{"formula": "ZnTlSb", "space_group": "Pnma", "property": "effective masses", "method": {"name": "r²SCAN+rVV10 without spin–orbit coupling or phonons, as the bare bands' conductivity masses, averaged over each edge's carriers at 300 K", "program": "The DFT code and BoltzTraP2 26.3.1", "known_error": "In our tests on two lead chalcogenides, of whose gaps spin–orbit coupling takes much, masses without it were about four times the measured ones or more."}, "notes": ["A carrier's mass is the harmonic mean over directions.", "The distance to the next band is the least at one k-point, among the states within 0.1 eV of the edge.", "Coordinates of k are in the reciprocal axes of the conventional cell.", "The remaining notes are on the crystal's structure and ground state.", "With spin–orbit coupling a gap in r²SCAN+rVV10 is usually too narrow, so it needn't be nearer the real one than the gap without."], "caution": "Some of these results are doubtful; see the notes after them.", "structure": {"cell": {"a": 8.692, "b": 4.705, "c": 7.427}, "sites": [["Zn", "4c", 0.1577, 0.25, 0.0892], ["Tl", "4c", 0.4841, 0.25, 0.8365], ["Sb", "4c", 0.3262, 0.25, 0.3966]], "relaxed_in": "r²SCAN+rVV10", "starting_structure": "a calculated one, made by putting other elements into a structure from the Materials Project or the Crystallography Open Database and relaxing it with the learned potential PET-OMat"}, "values": {"electron_mass_mₑ": 0.18, "electron_masses_by_direction_mₑ": {"along c": 0.14, "along b": 0.17, "along a": 0.32}, "electron_density_of_states_mass_mₑ": 0.66, "effective_density_of_conduction_states_at_300_K_per_cm3": 1.3e+19, "conduction_bottom_at": "near k = (0, 0, 0.43)", "distance_to_the_next_conduction_band_eV": 0.0, "hole_mass_mₑ": 0.29, "hole_masses_by_direction_mₑ": {"along a": 0.25, "along c": 0.29, "along b": 0.33}, "hole_density_of_states_mass_mₑ": 1.0, "effective_density_of_valence_states_at_300_K_per_cm3": 2.6e+19, "valence_top_at": "near k = (0.22, 0, 0)", "distance_to_the_next_valence_band_eV": 0.14}, "ground_state": {"method": "r²SCAN+rVV10", "program": "dft", "energy_above_hull_meV_per_atom": 0, "magnetic_order": "none"}, "notes_on_the_results": {"notes": ["Spin–orbit coupling, which is left out, takes much of HSE06's gap, so the real masses may be far from these, and even several times lighter.", "Spin–orbit coupling may invert these bands, which would make these masses false.", "The remaining notes are on the crystal's structure and ground state.", "In r²SCAN+rVV10, a gap as narrow as this crystal's is often half the real one, or less."]}, "run_times": {"this_property": ["r²SCAN+rVV10 single point with band energies, 6 runs (12 atoms, 90 k-points): from 9 s (bands at 260 k-points) to 43 s (bands at 320 k-points) on 16 vCPUs, summing to 2.3 min.", "r²SCAN+rVV10 single point with band energies (12 atoms, 90 k-points, bands at 2 k-points): 32 s on 4 vCPUs (Intel Xeon).", "BoltzTraP2, band interpolation and Boltzmann transport (12 atoms, 8 bands, 788 irreducible k-points): 29 s on 4 vCPUs (AMD EPYC).", "Together these used 40 vCPU-minutes."]}}